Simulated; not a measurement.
{"formula": "ScFePt6", "space_group": "P4/mmm", "property": "optical response and colour of a metal", "method": {"name": "r²SCAN", "program": "dft", "known_error": "In our tests on 21 metals, its reflectance near 633 nm missed the measured one by 4 percentage points in the median, but by 19 to 28 in copper, TiN and AuAl₂, and in an earlier test by 38 in VN."}, "notes": ["The spectrum is that of independent particles, without local fields or spin–orbit coupling. The free electrons' damping isn't calculated, but taken as 0.1 eV. The transitions between bands are smeared by 0.1 eV, and their lifetimes, which would smooth peaks and dips, are left out.", "A reflectance is a flat surface's at normal incidence, and the colour is that of its mirror reflection in daylight. They and ε are means over polarisations. The film is free-standing and has that mean ε, and the sunlight is AM1.5G. The sphere is far smaller than the wavelength, and a value for a range is a mean over photon energy. The dip is the lowest clear local minimum from 390 to 750 nm, and its place is only rough.", "These are the figures of the magnetic order that is given, and can change much with that order. The plasma energy and colour can be far off if the moments are false.", "The lowest plasmon is taken as the first energy at which ε₁ rises through zero with an ε₂ under 2, or under 5 if that zero is sharp.", "The remaining notes are on the crystal's structure and ground state.", "r²SCAN puts the magnetic metals Cr, Fe and Co too low in energy beside many of their compounds, so one that has been made can seem unstable, most of all where that element is among its competing phases.", "r²SCAN can give a metal moments that are too large, or that the real one lacks, and can choose the wrong order."], "values": {"unscreened_plasma_energy_of_free_electrons_eV": 4.55, "least_unscreened_plasma_energy_over_polarisations_eV": 4.12, "polarisation_of_plasmon_and_onset": "across c", "lowest_plasmon_eV": null, "interband_onset_eV": null, "reflectance_percent": {"450 nm": 62, "550 nm": 65, "633 nm": 61, "650 nm": 61}, "permittivity_at_633_nm": {"ε1": 4.4, "ε2": 36}, "dip_in_reflectance": {"wavelength_nm": 420, "reflectance_percent": 60}, "interband_ε2": {"0.5 eV": 34, "0.75 eV": 37, "1 eV": 39, "1.25 eV": 39, "1.5 eV": 36, "2 eV": 36, "3 eV": 20, "5 eV": 8.8}, "colour_CIELAB": {"L*": 84, "a*": -3, "b*": 1, "C*": 3}, "sunlight_absorbed_by_an_opaque_piece_percent": 37, "daylight_through_a_10_nm_film_percent": 11, "width_of_hyperbolic_range_eV": 0.0, "absorption_of_a_small_sphere_in_water_um2_per_um3": {"400 to 700 nm": 9.6, "700 to 1350 nm": 3.2}, "mean_interband_ε2_from_800_to_2500_nm": 37}, "structure": {"cell": {"a": 3.938, "c": 7.858}, "sites": [["Sc", "1a", 0, 0, 0], ["Fe", "1b", 0, 0, 0.5], ["Pt", "1c", 0.5, 0.5, 0], ["Pt", "1d", 0.5, 0.5, 0.5], ["Pt", "4i", 0, 0.5, 0.2577]], "relaxed_in": "r²SCAN", "starting_structure": "a calculated one from the Alexandria database"}, "ground_state": {"method": "r²SCAN", "program": "dft", "energy_above_hull_meV_per_atom": 5, "magnetic_order": "ferromagnetic"}, "notes_on_the_results": {"notes": ["The free electrons' plasma energy is 4.55 eV (4.8 across c and 4.1 along c). The plasmon is given for light polarised across c, where the crystal conducts best. That polarisation's ε₁ first rises through zero at 0.72 eV, but with an ε₂ of 41 that is too damped to count as a plasmon. That polarisation has no plasmon up to 24 eV.", "Up to 8 eV, the mean ε₂ of the transitions between bands has a local peak of 43 at 1.7 eV. For light polarised across c, the ε₂ of the transitions between bands is already over 1 at 0.3 eV, the lowest energy that is looked at, so no onset is given.", "The absorption of a small sphere of it in water has no strong, clear peak between 0.5 and 5 eV, but rises to 60 μm² per μm³ by 5 eV. The sphere's plasmon needs ε₁ near −3.5 and a small ε₂.", "From 0.64 eV to 0.72 eV, ε₁ is negative for one polarisation and positive for another. But to count as hyperbolic it has to be larger in size than ε₂ in both, and no such range is 0.05 eV wide. Within that stretch it comes nearest at 0.67 eV, where ε is −5.4 + 41i across c and 4.8 + 43i along c."]}, "run_times": {"this_property": ["r²SCAN single point with independent-particle optics (8 atoms, 800 k-points, 400-point k-mesh for the optics, 150 bands, k·p interpolation between the k-points, spin-polarised): 3.8 min on 4 vCPUs (AMD EPYC)."]}}